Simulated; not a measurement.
{"formula": "CaAs", "space_group": "P-62m", "property": "lattice thermal conductivity", "of": {"temperature_K": 300}, "method": {"name": "the phonons' Boltzmann equation with three-phonon, four-phonon and isotope scattering but none by electrons, and wave-like tunnelling between branches, on forces from r²SCAN+rVV10", "program": "The DFT code, phono3py 4.13 and FourPhonon 1.3, with our own scripts for the force constants", "known_error": "In our test of r²SCAN near 300 K on 44 crystals that are bonded in three dimensions, it lay typically 13% above single crystals' measured values and 50% above polycrystals', and one in ten was off by a factor of 2. None of those was a metal or a magnet, or held hydrogen."}, "notes": ["The conductivity is a mean over directions, for the perfect lattice as it is at 0 K, whether or not that survives to this temperature.", "The strongest bonds set the cubic forces' share, which says little of a loosely held atom.", "The carriers' medians are weighted by the heat that each mode carries, and that of the free path needn't be the product of the other two. These medians follow whichever modes still carry the heat, so more scattering can raise them.", "Branches are counted from the lowest at each wavevector.", "The phonons' mesh has 891 wavevectors, and a listed mode's share of the heat is that of all its equivalent wavevectors together. The modes nearest Γ also stand for the longer waves that the mesh misses, so their shares, and those of the lowest frequencies, depend on the mesh.", "Tunnelling between branches is in the conductivity, and is left out of the shares of the heat and of the medians.", "The grains' walls are taken to scatter every phonon. The values by axis within one grain have the bulk crystal's tunnelling.", "As calculated, the crystal has no gap, or one of under 0.1 eV. Heat that electrons carry, which is most of a good metal's, is left out, and so is their scattering of phonons.", "An element's sites are numbered in the order in which the structure lists them.", "The heat capacity and the diffusivity too are the vibrations' alone.", "Wavevectors q are in the reciprocal axes of the conventional cell."], "caution": "Some of these results are doubtful; see the notes after them.", "structure": {"cell": {"a": 7.831, "c": 5.884}, "sites": [["Ca", "3f", 0.3156, 0, 0], ["Ca", "3g", 0.6496, 0, 0.5], ["As", "2e", 0, 0, 0.2879], ["As", "4h", "1/3", "2/3", 0.2171]], "relaxed_in": "r²SCAN+rVV10", "starting_structure": "a measured one from the Crystallography Open Database"}, "values": {"conductivity_W_per_m_K": 5.6, "conductivity_by_axis_W_per_m_K": {"a": 5.7, "b": 5.7, "c": 5.4}, "isotopically_pure_conductivity_W_per_m_K": 5.6, "conductivity_in_100_nm_grains_W_per_m_K": 3.5, "conductivity_by_axis_within_one_100_nm_grain_W_per_m_K": {"a": 3.5, "b": 3.5, "c": 3.4}, "frequency_below_which_heat_is_carried_in_100_nm_grains_cm-1": {"50%": 77, "90%": 168}, "percent_of_heat_by_the_lowest_three_branches_in_100_nm_grains": 57, "lattice_thermal_diffusivity_mm2_per_s": 3.7, "isochoric_heat_capacity_MJ_per_m3_K": 1.51, "heat_carriers": {"median_free_path_nm": 41, "median_speed_km_per_s": 2.8, "median_lifetime_ps": 12, "percent_of_heat_capacity_that_carries_half_the_heat": 1.2}, "frequency_below_which_heat_is_carried_cm-1": {"50%": 57, "90%": 133}, "percent_of_heat_by_frequency_cm-1": {"0 to 20": 6, "20 to 40": 29, "40 to 60": 18, "60 to 80": 15, "80 to 100": 15, "100 to 120": 5, "120 to 140": 3, "140 to 160": 2, "160 to 180": 3, "over 180": 4}, "percent_of_heat_by_branch": {"1": 20, "2": 22, "3": 30, "4": 3, "5": 3, "6": 3, "7 to 36": 20}, "modes_that_carry_the_most_heat": [{"branch": 2, "at": "q = (1/9, 0, 1/11)", "equivalent_wavevectors": 12, "frequency_cm-1": 24, "speed_km_per_s": 3.1, "lifetime_ps": 150, "percent_of_heat": 7.2}, {"branch": 3, "at": "q = (1/9, 0, 0)", "equivalent_wavevectors": 6, "frequency_cm-1": 28, "speed_km_per_s": 5.0, "lifetime_ps": 88, "percent_of_heat": 6.8}, {"branch": 1, "at": "q = (1/9, 0, 0)", "equivalent_wavevectors": 6, "frequency_cm-1": 16, "speed_km_per_s": 2.9, "lifetime_ps": 190, "percent_of_heat": 4.7}, {"branch": 3, "at": "q = (0, 0, 1/11)", "equivalent_wavevectors": 2, "frequency_cm-1": 28, "speed_km_per_s": 5.2, "lifetime_ps": 150, "percent_of_heat": 4.4}, {"branch": 3, "at": "q = (1/9, 0, 1/11)", "equivalent_wavevectors": 12, "frequency_cm-1": 38, "speed_km_per_s": 4.9, "lifetime_ps": 15, "percent_of_heat": 1.9}, {"branch": 3, "at": "q = (1/9, 1/9, 0)", "equivalent_wavevectors": 6, "frequency_cm-1": 48, "speed_km_per_s": 4.9, "lifetime_ps": 29, "percent_of_heat": 1.6}, {"branch": 1, "at": "q = (1/9, 0, 1/11)", "equivalent_wavevectors": 12, "frequency_cm-1": 22, "speed_km_per_s": 2.9, "lifetime_ps": 33, "percent_of_heat": 1.4}, {"branch": 3, "at": "q = (2/9, 1/9, 1/11)", "equivalent_wavevectors": 24, "frequency_cm-1": 75, "speed_km_per_s": 4.3, "lifetime_ps": 9.8, "percent_of_heat": 1.4}], "heat_capacity_weighted_anharmonic_linewidth_percent_of_frequency": 1.3, "cubic_forces_at_classical_thermal_displacements_percent_of_harmonic": 21, "four_phonon_percent_of_heat_carrying_phonons_scattering": 5, "tunnelling_percent_of_conductivity": 5}, "ground_state": {"method": "r²SCAN+rVV10", "program": "dft", "energy_above_hull_meV_per_atom": 0, "magnetic_order": "none"}, "notes_on_the_results": {"notes": ["The force constants were fitted to the forces in 90 randomly displaced supercells, without the long-range forces of Born charges, which couldn't be calculated.", "The conductivity would be 6% higher without four-phonon scattering, and unchanged in the relaxation-time approximation.", "Our own correction for the longest sound waves, which phono3py's mesh samples poorly, gives 11% of the conductivity.", "Tunnelling isn't calculated again for the mean values without four-phonon scattering, with one isotope of each element and in grains, but is held at 0.30 W/(m K).", "By the fitted force constants, the lowest optical mode at Γ is 94 cm⁻¹, moving the atoms mostly along c, with 100% of its kinetic energy on As (100% on As2); and the lowest mode of the waves that double the cell, at M, is 66 cm⁻¹, moving the atoms mostly along c, with 77% of its kinetic energy on As (49% on As1 and 28% on As2) and 23% on Ca (13% on Ca1 and 10% on Ca2).", "The fitted force constants give no imaginary phonon.", "Its harmonic spectrum, by frozen waves, isn't settled, since in the runs for the forces the crystal didn't keep the energy or the gap with which it relaxed. So its stability isn't known, and the same may have spoilt the numbers here.", "The remaining notes are on the crystal's structure and ground state.", "Learned potentials relaxed some other structures of this formula and put them higher, and DFT didn't calculate them, so one may still be lower.", "In r²SCAN+rVV10, a gap as narrow as this crystal's is often half the real one, or less."]}, "run_times": {"this_property": ["Drawing of randomly displaced supercells: 1 s on 4 vCPUs (AMD EPYC).", "r²SCAN+rVV10 single point, 94 runs: from 19 s (36 atoms, 20 k-points) to 2.0 min (60 atoms, 20 k-points) on 16 vCPUs, summing to 77 min.", "phono3py and FourPhonon, phonon Boltzmann transport with three-phonon scattering and randomly sampled four-phonon processes, after a fit of force constants to given forces (12 atoms, 891 three-phonon q-points): 4.1 min on 16 vCPUs (Intel Xeon).", "Together these used 22 vCPU-hours."]}}